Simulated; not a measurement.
{"formula": "LaNi9Ge4", "space_group": "I4/mcm", "property": "orbital make-up of the electronic states", "method": {"name": "r²SCAN, with Löwdin's projections of the states", "program": "our DFT code", "known_error": "In our tests on 61 crystals, our DFT code and VASP agreed within 0.05 eV on a centre and 1 point on a share nine times in ten, but another choice of orbitals often changes a share by 10 to 60% of itself, and typically moves a centre by 0.1 eV, or by 0.3 for an early metal's d and 0.7 for a metal's p."}, "notes": ["Our DFT code projects the states on free atoms' orbitals, made orthogonal by Löwdin's method, and our own script averages over energy, so counts and shares are approximate.", "A shell's centre is the mean energy of the middle 80% of its filled states, over all its element's atoms, and its marks are the means around their 10% and 90% points. Its count includes its share of the bonds, so a formally empty shell has one too.", "Energies are from the Fermi level, and states are counted down to −12 eV, or −17 for La 5d, Ge 4s and Ge 4p. A shell may have gaps between its marks, so its centre is a mean and needn't be a level. Weight in a distant band can pull a mark far out, and the centre too.", "Densities of states are of both spins, and are converged to about 5%, except beside narrow peaks and in dips. Those at the Fermi level are averaged over about 0.1 eV, so beside a steep edge they take in its tail.", "The rest of the states lies in shells that aren't named, such as most elements' outer s, or in no orbital, as between the atoms. Most metals' empty p shells aren't projected on, so their neighbours' counts and shares take in part of that weight.", "The d shell of La is wide enough to take in part of the neighbours' states, so its weight in the filled states and at the Fermi level can be too high.", "The f shell of La is empty in the free atom, so its count is mixed in from other states, and its weight in the filled states and at the Fermi level depends much on the projection."], "values": {"filled_shells": {"La 5d": {"electrons_per_atom": 2.3, "centre_eV": -3.07, "lower_mark_eV": -8.2, "upper_mark_eV": -0.5}, "La 4f": {"electrons_per_atom": 0.2, "centre_eV": -2.01, "lower_mark_eV": -5.1, "upper_mark_eV": -0.3}, "Ni 3d": {"electrons_per_atom": 8.9, "centre_eV": -2.04, "lower_mark_eV": -3.9, "upper_mark_eV": -0.7}, "Ge 4s": {"electrons_per_atom": 1.4, "centre_eV": -9.69, "lower_mark_eV": -11.6, "upper_mark_eV": -4.4}, "Ge 4p": {"electrons_per_atom": 3.1, "centre_eV": -4.37, "lower_mark_eV": -7.2, "upper_mark_eV": -1.4}}, "states_at_the_fermi_level_per_eV_per_atom": 0.83, "mean_states_per_eV_per_atom_in_ranges_from_the_fermi_level": {"−1.5 to 0 eV": 1.48, "−0.3 to 0 eV": 0.87, "0 to 0.3 eV": 0.69, "0 to 1.5 eV": 0.43}, "shares_at_the_fermi_level_percent": {"Ni 3d": 68, "Ge 4p": 16, "La 5d": 6, "Ge 4s": 2, "La 4f": 1, "the rest": 7}, "states_at_the_fermi_level_per_eV_per_atom_of_its_element": {"La 5d": 0.72, "La 4f": 0.096, "Ni 3d": 0.87, "Ge 4s": 0.059, "Ge 4p": 0.46}}, "structure": {"cell": {"a": 7.924, "c": 11.67}, "sites": [["La", "4a", 0, 0, 0.25], ["Ni", "4d", 0, 0.5, 0], ["Ni", "16k", 0.0668, 0.2055, 0], ["Ni", "16l", 0.1238, 0.6238, 0.3185], ["Ge", "16l", 0.1737, 0.6737, 0.121]], "relaxed_in": "r²SCAN", "starting_structure": "a calculated one from the Materials Project"}, "ground_state": {"method": "r²SCAN", "program": "our DFT code", "energy_above_hull_meV_per_atom": 12, "magnetic_order": "none"}, "notes_on_the_results": {"notes": ["Within 1.5 eV of the Fermi level the density of states, per eV and atom and averaged over about 0.1 eV, is highest (2.40) at −1.40 eV. Within 1.5 eV of the Fermi level it is lowest (0.17) at +1.40 eV."]}, "run_times": {"this_property": ["Our DFT code, r²SCAN single point with density of states (28 atoms, 6×6×6 k-mesh, 11×11×11 k-mesh for the density of states): 3.9 min on 16 vCPUs (Intel Xeon)."]}}